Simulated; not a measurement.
{"formula": "EuAuIn", "space_group": "Pnma", "property": "vacancy", "of": {"defect": "Au vacancy", "charge": 0}, "method": {"name": "r²SCAN supercell, relaxed in a fixed cell", "program": "dft", "known_error": "In 25 pure metals the vacancy's energy was 0.3 eV from the measured one on average and up to 1.1 eV off; no alloy or metallic compound was checked, and of magnetic compounds only two oxides, whose O vacancies were 0.3 and 0.9 eV too high."}, "notes": ["It is in an antiferromagnetic supercell of 48 atoms that repeats every 11.3 Å.", "Without a U, a semilocal functional misjudges the 4f shell of Eu. So a vacancy that changes the number of 4f electrons may be 1 eV or more off, and in an oxide one that adds to them is probably too cheap.", "In the compound the chemical potential of Au is at most its element's, and wherever it is lower, the vacancy costs less by as much.", "The values leave out spin–orbit coupling.", "The remaining notes are on the crystal's structure and ground state.", "r²SCAN puts Eu's filled 4f levels too high, which narrows the gap of a compound of divalent Eu or closes it, and its volume can be 5% too small.", "r²SCAN can choose the wrong magnetic order in a metal."], "caution": "The crystal's structure or ground state is in some doubt; see the notes after the results.", "structure": {"cell": {"a": 7.581, "b": 4.747, "c": 8.362}, "sites": [["Eu", "4c", 0.0221, 0.25, 0.1888], ["Au", "4c", 0.2796, 0.25, 0.8904], ["In", "4c", 0.1636, 0.25, 0.5693]], "relaxed_in": "r²SCAN", "starting_structure": "a measured one from the Crystallography Open Database"}, "values": {"formation_energy_with_its_atom_put_in_its_element_eV": 1.88, "the_same_with_no_atom_moved_eV": 1.95, "element_as": "fcc Au (space group Fm-3m)", "change_of_net_moment_muB": 0.2}, "ground_state": {"method": "r²SCAN", "program": "dft", "energy_above_hull_meV_per_atom": 0, "magnetic_order": "antiferromagnetic", "kind_of_order_is_decided_in_this_method": false}, "notes_on_the_results": {"notes": ["Relaxing moves the nearest atoms: 4 In by 0.04 to 0.15 Å inwards; 5 Eu by between 0.07 Å inwards and 0.07 Å outwards.", "A learned potential (PET-OMat) gave DFT its first guess, and found no other low minimum by pushing the atoms around this vacancy.", "The remaining notes are on the crystal's structure and ground state.", "The magnetic order is undecided, since the lowest states are too close to rank with confidence.", "In its magnetic order, a distortion strains the crystal by up to 0.2%, which is averaged out in the structure that is given.", "Spin–orbit coupling takes the ground state's density of states at the Fermi level from 0.60 to 0.88 per eV per atom. So large a change may come from a sharp peak, and is then unreliable."]}, "run_times": {"this_property": ["The learned potential PET-OMat, relaxations of a supercell with a vacancy (47 atoms, 1 defect position): 36 s on 16 vCPUs (AMD EPYC).", "r²SCAN relaxation in a fixed cell, 2 runs (16 k-points, spin-polarised, 4 steps): 2.1 min (47 atoms) and 2.6 min (48 atoms) on 16 vCPUs (AMD EPYC).", "r²SCAN single point, 4 runs (spin-polarised): from 18 s (24 atoms, 32 k-points) to 12 min (47 atoms, 5×5×5 k-mesh) on 16 vCPUs (AMD EPYC), summing to 15 min.", "Together these used 5.5 vCPU-hours.", "Its runs, timed or not, include those on the perfect crystal, but not any shared ones behind its element's energy."]}}